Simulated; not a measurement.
{"formula": "Pb2CuNpO6", "space_group": "C2/m", "property": "band gap", "method": {"name": "HSE06, without phonons or spin–orbit coupling", "program": "dft", "known_error": "We have no test on such magnets, and in our tests on four magnetic dioxides of actinides HSE06 missed the measured gap by 0.3 eV on average."}, "notes": ["Whether the gap is direct is judged in the zone of the magnetic cell, which is twice as large as the crystal's primitive cell and folds its bands.", "Excitations within a partly filled d shell can absorb light far below this gap.", "Spin–orbit coupling, which is left out, splits a partly filled f shell, and may change this gap markedly.", "The remaining notes are on the crystal's structure and ground state.", "r²SCAN binds monovalent Cu in oxides too weakly against divalent Cu and the metal, by about 0.1 eV for each Cu atom in our test against measurement. So it makes Cu₂O unstable against CuO and Cu, though the real one is stable.", "A partly filled 5f shell has several states in r²SCAN, and a calculation can end in one that is up to 0.1 eV per atom above the lowest, with another gap and another ranking of the magnetic orders.", "The ground state's moments on neptunium are the spins alone, without the orbital moments that spin–orbit coupling brings. The real moments on neptunium, and their order, may be quite different, or they may vanish.", "r²SCAN puts the filled 5f levels of neptunium too high and the empty ones too low, so the real gap may be much wider than r²SCAN's, as it was by 1.5 to 2 eV in our tests of three dioxides.", "r²SCAN can choose the wrong magnetic order, or give one to a crystal that really has none."], "values": {"band_gap_eV": 2.88, "gap_type": "indirect", "least_direct_gap_eV": 3.01, "band_gap_with_spin_orbit_eV": null}, "structure": {"cell": {"a": 10.346, "b": 5.649, "c": 5.75, "beta": 122.03}, "sites": [["Pb", "4i", 0.2557, 0, 0.7939], ["Cu", "2a", 0, 0, 0], ["Np", "2d", 0, 0.5, 0.5], ["O", "4i", 0.2864, 0, 0.3684], ["O", "8j", 0.0526, 0.2406, 0.8153]], "relaxed_in": "r²SCAN", "starting_structure": "a calculated one from the Alexandria database"}, "ground_state": {"method": "r²SCAN", "program": "dft", "energy_above_hull_meV_per_atom": 52, "band_gap_eV": 1.18, "band_gap_with_spin_orbit_eV": 1.08, "magnetic_order": "antiferromagnetic"}, "notes_on_the_results": {"notes": ["HSE06 with spin–orbit coupling isn't set up here for magnets. The change that the coupling makes in r²SCAN would leave a gap of 2.78 eV, but what it does to this partly filled shell there needn't hold in HSE06."]}, "run_times": {"this_property": ["HSE06 single point with band energies, 2 runs (20 atoms, 24 k-points, bands at 4 k-points, spin-polarised): 5.0 to 5.2 min each on 16 vCPUs (Intel Xeon).", "PBEsol+U single point, 2 runs (20 atoms, 8 k-points, spin-polarised): 18 to 19 s each on 4 vCPUs (Intel Xeon).", "PBEsol+U search for the lowest filling of the orbitals (20 atoms, 8 k-points, spin-polarised, light settings): 27 s on 4 vCPUs (Intel Xeon).", "Together these used 2.8 vCPU-hours."]}}